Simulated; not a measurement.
{"formula": "(NH4)2SrFe(CN)6·2H2O", "space_group": "C2/c", "property": "electric field gradients and quadrupole couplings", "method": {"name": "r²SCAN+rVV10", "program": "dft", "known_error": "In our tests on 74 crystals, 83 quadrupole couplings of various elements lay typically 10% from the measured ones, and within 25% four times in five, though small ones can be far off."}, "notes": ["The gradients are for atoms at rest. Vzz is the tensor's principal value of largest size. A coupling is the size of eQVzz/h, for the isotope's tabulated quadrupole moment Q (Stone, IAEA, INDC(NDS)-0833, 2021). A site's number counts its element's sites in the structure's order.", "Our tests had no ²H, and no ¹⁴N in a molecule. Where water or a CH₃, NH₃ or NH₄ group turns, a measured coupling is an average, and can be far smaller.", "The remaining notes are on the crystal's structure and ground state.", "The gap in r²SCAN+rVV10 is typically 20 to 30% too narrow, by our tests."], "caution": "Some of these results are doubtful; see the notes after them.", "structure": {"cell": {"a": 12.103, "b": 7.413, "c": 15.05, "beta": 106.61}, "sites": [["Sr", "4e", 0, 0.2341, 0.25], ["Fe", "4c", 0.25, 0.25, 0], ["C", "8f", 0.138, 0.0868, 0.935], ["C", "8f", 0.1543, 0.3198, 0.0726], ["C", "8f", 0.1876, 0.4335, 0.9145], ["O", "8f", 0.1913, 0.0635, 0.2538], ["N", "8f", 0.0675, 0.0159, 0.3953], ["N", "8f", 0.0984, 0.3685, 0.1201], ["N", "8f", 0.1107, 0.2423, 0.5738], ["N", "8f", 0.1549, 0.449, 0.3614], ["H", "8f", 0.0594, 0.1545, 0.5976], ["H", "8f", 0.0891, 0.2274, 0.5032], ["H", "8f", 0.0969, 0.3739, 0.5907], ["H", "8f", 0.1959, 0.2077, 0.6021], ["H", "8f", 0.2292, 0.0254, 0.7994], ["H", "8f", 0.237, 0.0644, 0.2104]], "relaxed_in": "r²SCAN+rVV10", "starting_structure": "a measured one from the Crystallography Open Database"}, "values": {"sites": {"Sr": {"Vzz_1e21_V_per_m2": 3.05, "asymmetry": 0.88, "isotope": "87Sr", "quadrupole_coupling_size_MHz": 22.5, "highest_NQR_line_MHz": 3.5}, "Fe": {"Vzz_1e21_V_per_m2": -0.55, "asymmetry": 0.7}, "C1": {"Vzz_1e21_V_per_m2": -6.48, "asymmetry": 0.04}, "C2": {"Vzz_1e21_V_per_m2": -6.43, "asymmetry": 0.05}, "C3": {"Vzz_1e21_V_per_m2": -6.48, "asymmetry": 0.02}, "O": {"Vzz_1e21_V_per_m2": -14.6, "asymmetry": 0.78, "isotope": "17O", "quadrupole_coupling_size_MHz": 9.02, "highest_NQR_line_MHz": 2.47}, "N1": {"Vzz_1e21_V_per_m2": -6.33, "asymmetry": 0.07, "Vzz_axis": "towards a neighbouring C", "isotope": "14N", "quadrupole_coupling_size_MHz": 3.13, "highest_NQR_line_MHz": 2.4}, "N2": {"Vzz_1e21_V_per_m2": -6.49, "asymmetry": 0.08, "Vzz_axis": "towards a neighbouring C", "isotope": "14N", "quadrupole_coupling_size_MHz": 3.21, "highest_NQR_line_MHz": 2.47}, "N3": {"Vzz_1e21_V_per_m2": -0.35, "asymmetry": 0.92, "Vzz_axis": "at 82° to the line to its nearest atom, an H", "isotope": "14N", "quadrupole_coupling_size_MHz": 0.174, "highest_NQR_line_MHz": 0.171}, "N4": {"Vzz_1e21_V_per_m2": -6.32, "asymmetry": 0.07, "Vzz_axis": "towards a neighbouring C", "isotope": "14N", "quadrupole_coupling_size_MHz": 3.12, "highest_NQR_line_MHz": 2.39}, "H1": {"Vzz_1e21_V_per_m2": 2.83, "asymmetry": 0.01, "isotope": "2H", "quadrupole_coupling_size_MHz": 0.195, "highest_NQR_line_MHz": 0.147}, "H2": {"Vzz_1e21_V_per_m2": 3.07, "asymmetry": 0.02, "isotope": "2H", "quadrupole_coupling_size_MHz": 0.212, "highest_NQR_line_MHz": 0.16}, "H3": {"Vzz_1e21_V_per_m2": 2.75, "asymmetry": 0.0, "isotope": "2H", "quadrupole_coupling_size_MHz": 0.19, "highest_NQR_line_MHz": 0.143}, "H4": {"Vzz_1e21_V_per_m2": 2.93, "asymmetry": 0.01, "isotope": "2H", "quadrupole_coupling_size_MHz": 0.203, "highest_NQR_line_MHz": 0.153}, "H5": {"Vzz_1e21_V_per_m2": 4.13, "asymmetry": 0.11, "isotope": "2H", "quadrupole_coupling_size_MHz": 0.286, "highest_NQR_line_MHz": 0.222}, "H6": {"Vzz_1e21_V_per_m2": 3.98, "asymmetry": 0.11, "isotope": "2H", "quadrupole_coupling_size_MHz": 0.275, "highest_NQR_line_MHz": 0.214}}}, "ground_state": {"method": "r²SCAN+rVV10", "program": "dft", "energy_above_hull_meV_per_atom": 127, "magnetic_order": "none"}, "notes_on_the_results": {"notes": ["By Löwdin's projections, N1's p orbital along the axis of Vzz holds 1.45 electrons, and the two across it 1.23 each on average; N2's p orbital along the axis of Vzz holds 1.45 electrons, and the two across it 1.22 each on average; N4's p orbital along the axis of Vzz holds 1.45 electrons, and the two across it 1.23 each on average. These counts move charge from anions to cations, so they compare only between sites with like neighbours, and to about 0.03 electron. In our tests such counts followed large changes of a gradient, but not always those of about 10%.", "Where the asymmetry is near 1, Vzz's sign and axis say little."]}, "run_times": {"this_property": ["r²SCAN+rVV10 single point with electric field gradients (60 atoms, 60 k-points): 24 s on 16 vCPUs (AMD EPYC).", "r²SCAN+rVV10 single point (60 atoms, 60 k-points): 38 s on 16 vCPUs (AMD EPYC).", "Together these used 17 vCPU-minutes."]}}